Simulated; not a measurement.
{"formula": "AgGaS2", "space_group": "I-42d", "property": "point defect", "of": {"defect": "Ag on Ga's site"}, "method": {"name": "r²SCAN supercell at one k-point, searched from several starting structures in PBEsol, corrected for its size, and set against HSE06's band edges, with the energies of the states that are stable or nearly so from a larger supercell of 96 atoms", "program": "VASP 6.6.1, with our DFT code for the band edges and the permittivity, and pydefect 0.10.1 for the correction", "known_error": "This sort of defect wasn't checked systematically, but donors' levels deeper than 0.1 eV were 0.4 eV from measured ones on average, and anion vacancies' 0.6 eV; formation energies were 0.5 eV off for Schottky and Frenkel pairs, nearly all in halides, and a like calculation of neutral oxygen vacancies was 0.8 eV off; those tests had no larger supercell."}, "notes": ["Charges from +4 to −4 were calculated, in a supercell of 48 atoms whose images lie 10.5 Å apart. There, at one mean-value k-point, away from Γ, VASP relaxed 59 defect structures with PBEsol, and then, with r²SCAN, the best at each charge that the defect held. A relaxation stops, often at its first step in the second functional, once it is predicted to gain under 4 meV more in the first or 8 meV in the second, and that gain is counted. One that runs out of steps may have up to 50 meV left. The size correction (after Kumagai and Oba) uses a static permittivity of 9.0 to 9.1 by axis.", "Where Ag has a partly filled d or f shell, its levels are less sure, since r²SCAN misplaces such a shell.", "Each charge's spin was chosen in PBEsol, at a k-point that splits degenerate levels, so a higher one may be the true one. Only the nearest neighbours are listed, so longer bonds may be left out.", "The remaining notes are on the crystal's structure and ground state.", "r²SCAN puts Cu's and Ag's filled d levels too high, so such a compound's gap is typically 0.6 to 1.1 eV too narrow, and can close."], "caution": "Some of these results are doubtful; see the notes after them.", "values": {"host_band_gap_eV": 2.25, "stable_charges": null, "transition_levels": [{"charges": "0/-1", "above_valence_band_eV": null, "below_conduction_band_eV": null}, {"charges": "-1/-2", "above_valence_band_eV": null, "below_conduction_band_eV": null}], "formation_energy_with_fermi_level_at_valence_band_top_eV": {"0": null, "-1": null, "-2": 3.47}, "formation_energy_with_fermi_level_in_mid_gap_eV": null, "growth_for_these_energies": {"favours_the_defect": "most", "chemical_potentials_from_elements_at_0_K_eV": {"Ag": -0.17, "Ga": -2.29}, "in_equilibrium_with": ["solid AgS₂ (structure by analogy)", "solid Ag₂S from the Materials Project"]}, "opposite_growth": {"chemical_potentials_from_elements_at_0_K_eV": {"Ag": 0.0, "Ga": -0.57}, "in_equilibrium_with": ["solid GaS from the Materials Project"], "adds_to_formation_energy_eV": 1.55}, "unpaired_electrons": {"0": 2, "-1": 1, "-2": 0}}, "structure": {"cell": {"a": 5.756, "c": 10.392}, "sites": [["Ag", "4a", 0, 0, 0], ["Ga", "4b", 0, 0, 0.5], ["S", "8d", 0.2893, 0.25, 0.125]], "relaxed_in": "r²SCAN", "starting_structure": "a calculated one from the Materials Project"}, "ground_state": {"method": "r²SCAN", "program": "our DFT code", "energy_above_hull_meV_per_atom": 0, "magnetic_order": "none"}, "notes_on_the_results": {"notes": ["Aligned by the mean electrostatic potential, HSE06's valence-band top lies 0.49 eV below r²SCAN's, and its conduction-band bottom 0.22 eV above r²SCAN's, whose gap is 1.54 eV with the supercell's settings. Unless it is said below, a deep level stays put while those edges move, so its depth changes by that edge's shift.", "With r²SCAN, VASP also relaxed the states that are stable or nearly so in a larger supercell, of 96 atoms whose images lie 13.2 Å apart, and corrected them likewise. That changed their energies by +0.05 eV at +1, +0.07 eV at 0, +0.02 eV at −1, +0.03 eV at −1 with the hole trapped and +0.01 eV at −2. The results include those changes, while the structures, the relaxation that follows a capture and any other state's energy are the first cell's. Counting from the valence-band top, the first cell alone gave (0/−1) at 0.89 eV; (−1/−2) at 1.41 eV. Not all of that is settled.", "It isn't clear whether one of its orbitals shifts with a band edge from r²SCAN to HSE06, which leaves its donor level (between 1.83 and 2.25 eV below the conduction-band bottom) unsettled.", "At a charge of −2, it has 4 S at 2.50 Å, where Ga had 4 S at 2.29 Å. At a charge of −1, with one unpaired electron and 54% of the atoms' spin on one Ag and four S, it has 4 S at 2.45 to 2.50 Å, where Ga had 4 S at 2.29 Å. At a charge of 0, with two unpaired electrons and 49% of the atoms' spin on one Ag and four S, it has 4 S at 2.45 to 2.49 Å, where Ga had 4 S at 2.29 Å.", "At a charge of +2 it or the atoms near it can rearrange, but the best such structure that was found seems to miss being stable by 0.31 eV (which isn't settled) where it comes nearest: it has 3 S at 2.33 to 2.47 Å, where Ga had 4 S at 2.29 Å (of which 1 S is now 3.23 Å away), and lies 1.1 Å off the site, and one S atom has moved 1.5 Å towards the defect's site.", "The following capture's numbers are only for information, and aren't settled, since the energy of one of its two charges isn't. At a charge of −2 the defect can capture a hole from the valence-band top, which frees 1.40 eV. The atoms then move, by 1.9 amu^½ Å in mass-weighted distance, and give 0.14 eV to phonons, so the emission peaks at 1.26 eV. Of that relaxation, 0.09 eV is the correction for the cell's size, mostly for the ions' polarisation beyond it. The motion and its forces are only those within the cell. They relax too little within the cell for the phonons' energy to be told from noise, but by a classical estimate the band is 0.20 eV wide at half its height at 300 K. As it came, that energy is 36 meV, for a Huang–Rhys factor of 3.8, which is only for information. The two states' parabolas cross 3.0 eV up, which is the classical barrier to capture without light. Any error in HSE06's gap passes into these energies. With so little relaxation the barrier can't be told from noise either. In our tests in GaN, this method's emission peaks were 0.15 to 0.9 eV too low.", "This method gives each carrier all of its band edge's move from r²SCAN to HSE06, or none of it, though a carrier may really take a part. Carriers that several atoms near the defect share, or that spread widely only in the larger supercell, are given none, which may leave the calculated state too low at a charge of +3, +2, +1, 0 and −1. Carriers in a wide orbital are given all of it, which raises the calculated state by 1.9 eV at a charge of +4, 1.0 eV at +3 and 0.5 eV at +1, and may be too much. So the energy at a charge of +4, +3, +2, +1, 0 or −1 turns on that, and isn't settled. That leaves the list of stable charges and the levels (0/−1) and (−1/−2) unsettled.", "These numbers aren't settled, and are only for information. The charges that came out stable are 0, −1 and −2. With the Fermi level at the valence-band top, the formation energy came out at 4.29 eV at a charge of +4, 2.77 eV at +3, 1.55 eV at +2, 1.30 eV at +1, 1.24 eV at 0 and 2.07 eV at −1. Counted from the valence-band top, the runs put the level (0/−1) at 0.83 eV and the level (−1/−2) at 1.40 eV. In mid-gap the formation energy came out at 0.95 eV.", "With the Fermi level less than 0.51 eV below the conduction-band bottom its energy is below zero, so it would form until it had pushed the Fermi level back.", "The remaining notes are on the crystal's structure and ground state.", "The crystal's relaxation began in space group Cc with 8 atoms in the primitive cell, and ended within 0.03 Å of the higher symmetry of space group I-42d."]}, "run_times": {"this_property": ["Our DFT code, r²SCAN single point, 2 runs (8 atoms): 5 s (60 k-points) and 11 s (245 k-points) on 4 vCPUs (AMD EPYC).", "Our DFT code, HSE06 single point with band energies (8 atoms, 60 k-points, bands at 5 k-points): 75 s on 16 vCPUs (AMD EPYC).", "Our DFT code, r²SCAN single point with band energies (8 atoms, 5×5×5 k-mesh, bands at 4 k-points): 12 s on 4 vCPUs (AMD EPYC).", "Our DFT code, r²SCAN DFPT Γ-point phonons, permittivity and Born charges with their ground state (8 atoms, 100 k-points, further k-points of its own for the field's response): 51 s on 16 vCPUs (AMD EPYC).", "pydefect, finite-size charge corrections, 66 runs: 2 to 6 s each on 4 vCPUs, summing to 2.9 min.", "Its runs, timed or not, include those on the perfect crystal, and any on an element, but not those behind its hull of competing phases."]}}